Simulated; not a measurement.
{"formula": "Pd13Sb2", "space_group": "P-1", "property": "Bader charges", "method": {"name": "r²SCAN, with Bader's analysis of the density", "program": "our DFT code", "known_error": "In our tests on over 100 crystals, our DFT code's and VASP's mean charges of an element differed by 0.01 e in the median, and by about 0.3 e at most, in perchlorates, where our DFT code's match a calculation with all the electrons."}, "notes": ["Sites are numbered by element in the order of the structure's list, and are given only where an element's atoms differ by 0.05 e or more.", "A Bader charge is not an oxidation state: in a salt it's usually smaller, and in an alloy it also counts how the atoms share the space.", "Our own script averages the atoms' charges, and gives any maximum of the density on a bond between two like atoms of a non-metal or metalloid to those atoms.", "Electrons between the atoms, as in an electride, count as an atom's unless the density has a maximum there.", "The values leave out spin–orbit coupling."], "caution": "The crystal's structure or ground state is in some doubt; see the notes after the results.", "values": {"mean_charges_e": {"Pd": -0.11, "Sb": 0.74}, "charges_of_unlike_sites_e": {"Pd1": -0.11, "Pd2": -0.14, "Pd3": -0.12, "Pd4": -0.08, "Pd5": -0.1, "Pd6": -0.14, "Pd7": -0.09}, "mean_basin_volumes_Å3": {"Pd": 15.5, "Sb": 16.3}}, "structure": {"cell": {"a": 6.129, "b": 6.343, "c": 6.914, "alpha": 67.47, "beta": 70.71, "gamma": 83.98}, "sites": [["Pd", "1a", 0, 0, 0], ["Pd", "2i", 0.0669, 0.7393, 0.3985], ["Pd", "2i", 0.1921, 0.2146, 0.1855], ["Pd", "2i", 0.2668, 0.9367, 0.5939], ["Pd", "2i", 0.3251, 0.6674, 0.9974], ["Pd", "2i", 0.4013, 0.3974, 0.3901], ["Pd", "2i", 0.47, 0.1283, 0.7992], ["Sb", "2i", 0.1556, 0.4617, 0.7688]], "relaxed_in": "r²SCAN", "starting_structure": "a calculated one from the Alexandria database"}, "ground_state": {"method": "r²SCAN", "program": "our DFT code", "energy_above_hull_meV_per_atom": 20, "magnetic_order": "none"}, "notes_on_the_results": {"notes": ["The remaining notes are on the crystal's structure and ground state.", "The crystal lies 20 meV per atom above another structure of this formula, one built by analogy with a form of Pd₁₃Sn₂, in space group P-1 too but with its atoms arranged differently."]}, "run_times": {"this_property": ["Our DFT code, r²SCAN single point with Bader charges (15 atoms, 384 k-points): 59 s on 16 vCPUs (Intel Xeon)."]}}